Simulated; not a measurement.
{"material": "amorphous Hf₀.₉Sr₀.₁O₁.₆₃N₀.₁₈ on 4H-SiC", "family": "amorphous insulators on GaN and silicon carbide", "design": {"channel": "4H-SiC", "host": "Hf", "guest": "Sr", "share": 0.1, "nitrogen": 0.1}, "what": "one periodic stack of amorphous Hf₀.₉Sr₀.₁O₁.₆₃N₀.₁₈ and 4H-SiC(0001), with two interfaces", "formula": "Hf31Sr3C120H24N8O65Si120", "method": "Quenched from the melt with the learned potential PET-MAD, and partly relaxed in r²SCAN with the channel's inner planes held. The barriers use this stack's line-up, HSE06 edges for the channel, and dielectric-dependent PBE0 edges for the vibrating glass. The channel is two mirrored halves, whose backs are capped with hydrogen and face each other across a gap.", "check_against_measurements": {"summary": "Barriers for holes were compared with 18 photoemission values from three groups, mostly of simple oxides on GaN. A change of insulator within one group's values was 0.63 eV off, against 1.03 eV for predicting no change, but among the metal oxides alone it was hardly better than predicting no change. Barriers for electrons failed the same check (1.6 eV off, no better than no change), and oxynitrides, the interface's own dipole and the other properties are unchecked.", "properties": {"barrier for holes": {"bar": "missed, with an error in a change of 0.63 eV, where 0.5 was allowed and predicting no change gives 1.03", "least_change_taken_as_resolved": "0.65 eV"}}, "failed": {"barrier for electrons": "an error in a change of 1.63 eV, against a bar of 0.50 and 1.60 for predicting no change"}}, "known_limit": "Against 12 measured cases on GaN and SiC, ten of this method's conduction edges were within about 0.8 eV, as often high as low. MgO's was about 3 eV too low, and that of an oxide of Al and Ti 1.5 eV too high. So a change in the barrier for electrons between insulators was no better than predicting none.", "caveats": ["By our own rule, a cell is partly crystallised if its cations' strongest Bragg peak is over half a perfect crystal's. Glassy ones have 0.15 to 0.4 of it, and some lie between.", "The hybrid's gaps of these glasses can miss those of real films by about 2 eV either way. Silica's is 9.9 eV against a measured 8.9 (Afanas'ev and Stesmans, 2000), and MgO's barriers on GaN are 2.3 eV for holes and 0.1 for electrons, against a measured 1.2 and 2.8 (Supardan and colleagues, 2019)."], "against_photoemission": "This very pair wasn't compared. In the check's HfO₂ on 4H-SiC, the insulator's conduction edge over the channel's valence edge is 0.23 eV above one group's measured value, and the barrier for holes is 0.57 eV above one group's measured value. Nitrogen moves the valence edge, and this design may miss by another amount.", "quench_ps": 13.8, "partly_crystallised": false, "strongest_bragg_peak_of_the_cations": 0.309, "barriers_ev": {"electrons": 0.496, "holes": 1.654}, "r2scan_gap_at_one_k_point_ev": 2.956, "largest_force_left_ev_angstrom": 0.078, "structure_from_learned_potential": {"lattice_angstrom": [[9.228, 5.328, 0.0], [-9.228, 5.328, 0.0], [0.0, 0.0, 43.824]], "sites_fractional": [["Si", 0.0016, 0.5056, 0.624], ["Si", 0.1636, 0.8371, 0.6255], ["Si", 0.0002, 0.004, 0.625], ["Si", 0.1616, 0.3338, 0.6276], ["Si", 0.332, 0.6737, 0.627], ["Si", 0.3349, 0.1705, 0.6254], ["Si", 0.5002, 0.503, 0.6256], ["Si", 0.6652, 0.8356, 0.6253], ["Si", 0.4992, 0.0019, 0.6253], ["Si", 0.6674, 0.3355, 0.625], ["Si", 0.8324, 0.671, 0.6247], ["Si", 0.8337, 0.1706, 0.6255], ["C", 0.1674, 0.6723, 0.6108], ["C", 0.3326, 0.0021, 0.6114], ["C", 0.1678, 0.1709, 0.6116], ["C", 0.3313, 0.5029, 0.6135], ["C", 0.4993, 0.8361, 0.6112], ["C", 0.5015, 0.337, 0.611], ["C", 0.6654, 0.6689, 0.6108], ["C", 0.8327, 0.0032, 0.6114], ["C", 0.666, 0.1685, 0.6114], ["C", 0.832, 0.503, 0.6109], ["C", 0.9986, 0.8362, 0.6108], ["C", 0.9993, 0.3362, 0.611], ["Si", 0.1672, 0.6679, 0.5679], ["Si", 0.3329, 0.0, 0.5681], ["Si", 0.167, 0.1678, 0.5683], ["Si", 0.3326, 0.5004, 0.5689], ["Si", 0.4995, 0.8335, 0.5681], ["Si", 0.5005, 0.3342, 0.5679], ["Si", 0.6662, 0.6668, 0.5678], ["Si", 0.8331, 0.0005, 0.5681], ["Si", 0.6665, 0.1667, 0.5679], ["Si", 0.8328, 0.5004, 0.5678], ["Si", 0.9999, 0.8337, 0.5678], ["Si", 0.9999, 0.3334, 0.568], ["C", 0.1667, 0.5, 0.5536], ["C", 0.3333, 0.8333, 0.5536], ["C", 0.1667, 1.0, 0.5536], ["C", 0.3333, 0.3333, 0.5536], ["C", 0.5, 0.6667, 0.5536], ["C", 0.5, 0.1667, 0.5536], ["C", 0.6667, 0.5, 0.5536], ["C", 0.8333, 0.8333, 0.5536], ["C", 0.6667, 1.0, 0.5536], ["C", 0.8333, 0.3333, 0.5536], ["C", 0.0, 0.6667, 0.5536], ["C", 0.0, 0.1667, 0.5536], ["Si", 0.1667, 0.5, 0.5104], ["Si", 0.3333, 0.8333, 0.5104], ["Si", 0.1667, 1.0, 0.5104], ["Si", 0.3333, 0.3333, 0.5104], ["Si", 0.5, 0.6667, 0.5104], ["Si", 0.5, 0.1667, 0.5104], ["Si", 0.6667, 0.5, 0.5104], ["Si", 0.8333, 0.8333, 0.5104], ["Si", 0.6667, 1.0, 0.5104], ["Si", 0.8333, 0.3333, 0.5104], ["Si", 0.0, 0.6667, 0.5104], ["Si", 0.0, 0.1667, 0.5104], ["C", 0.1667, 0.6667, 0.496], ["C", 0.3333, 0.0, 0.496], ["C", 0.1667, 0.1667, 0.496], ["C", 0.3333, 0.5, 0.496], ["C", 0.5, 0.8333, 0.496], ["C", 0.5, 0.3333, 0.496], ["C", 0.6667, 0.6667, 0.496], ["C", 0.8333, 0.0, 0.496], ["C", 0.6667, 0.1667, 0.496], ["C", 0.8333, 0.5, 0.496], ["C", 0.0, 0.8333, 0.496], ["C", 0.0, 0.3333, 0.496], ["Si", 0.1667, 0.6667, 0.453], ["Si", 0.3333, 0.0, 0.453], ["Si", 0.1667, 0.1667, 0.453], ["Si", 0.3333, 0.5, 0.453], ["Si", 0.5, 0.8333, 0.453], ["Si", 0.5, 0.3333, 0.453], ["Si", 0.6667, 0.6667, 0.453], ["Si", 0.8333, 0.0, 0.453], ["Si", 0.6667, 0.1667, 0.453], ["Si", 0.8333, 0.5, 0.453], ["Si", 0.0, 0.8333, 0.453], ["Si", 0.0, 0.3333, 0.453], ["C", 1.0, 0.5, 0.4387], ["C", 0.1667, 0.8333, 0.4387], ["C", 0.0, 0.0, 0.4387], ["C", 0.1667, 0.3333, 0.4387], ["C", 0.3333, 0.6667, 0.4387], ["C", 0.3333, 0.1667, 0.4387], ["C", 0.5, 0.5, 0.4387], ["C", 0.6667, 0.8333, 0.4387], ["C", 0.5, 1.0, 0.4387], ["C", 0.6667, 0.3333, 0.4387], ["C", 0.8333, 0.6667, 0.4387], ["C", 0.8333, 0.1667, 0.4387], ["Si", 1.0, 0.5, 0.3955], ["Si", 0.1667, 0.8333, 0.3955], ["Si", 0.0, 0.0, 0.3955], ["Si", 0.1667, 0.3333, 0.3955], ["Si", 0.3333, 0.6667, 0.3955], ["Si", 0.3333, 0.1667, 0.3955], ["Si", 0.5, 0.5, 0.3955], ["Si", 0.6667, 0.8333, 0.3955], ["Si", 0.5, 1.0, 0.3955], ["Si", 0.6667, 0.3333, 0.3955], ["Si", 0.8333, 0.6667, 0.3955], ["Si", 0.8333, 0.1667, 0.3955], ["C", 0.1667, 0.6667, 0.3811], ["C", 0.3333, 0.0, 0.3811], ["C", 0.1667, 0.1667, 0.3811], ["C", 0.3333, 0.5, 0.3811], ["C", 0.5, 0.8333, 0.3811], ["C", 0.5, 0.3333, 0.3811], ["C", 0.6667, 0.6667, 0.3811], ["C", 0.8333, 0.0, 0.3811], ["C", 0.6667, 0.1667, 0.3811], ["C", 0.8333, 0.5, 0.3811], ["C", 0.0, 0.8333, 0.3811], ["C", 0.0, 0.3333, 0.3811], ["H", 0.1667, 0.6667, 0.3567], ["H", 0.3333, 0.0, 0.3567], ["H", 0.1667, 0.1667, 0.3567], ["H", 0.3333, 0.5, 0.3567], ["H", 0.5, 0.8333, 0.3567], ["H", 0.5, 0.3333, 0.3567], ["H", 0.6667, 0.6667, 0.3567], ["H", 0.8333, 0.0, 0.3567], ["H", 0.6667, 0.1667, 0.3567], ["H", 0.8333, 0.5, 0.3567], ["H", 0.0, 0.8333, 0.3567], ["H", 0.0, 0.3333, 0.3567], ["Si", 0.0054, 0.5039, 0.0013], ["Si", 0.164, 0.8322, 0.9972], ["Si", 1.0, 0.0001, 0.9989], ["Si", 0.1705, 0.3359, 0.0007], ["Si", 0.3344, 0.6691, 0.9992], ["Si", 0.3293, 0.1654, 0.0002], ["Si", 0.5006, 0.4998, 0.0014], ["Si", 0.6675, 0.8323, 0.9993], ["Si", 0.5006, 0.0007, 0.9975], ["Si", 0.6672, 0.3342, 0.0001], ["Si", 0.836, 0.6668, 0.0014], ["Si", 0.8384, 0.1714, 0.9989], ["C", 0.1702, 0.6716, 0.0145], ["C", 0.3324, 0.9994, 0.0128], ["C", 0.1654, 0.1668, 0.0142], ["C", 0.3353, 0.5026, 0.0143], ["C", 0.502, 0.8354, 0.0133], ["C", 0.4983, 0.3318, 0.0144], ["C", 0.6678, 0.6664, 0.0146], ["C", 0.834, 0.0014, 0.013], ["C", 0.6685, 0.1669, 0.0131], ["C", 0.8343, 0.4996, 0.0146], ["C", 0.0012, 0.8349, 0.014], ["C", 0.0034, 0.3348, 0.0146], ["Si", 0.1677, 0.6683, 0.0573], ["Si", 0.333, 0.9994, 0.0566], ["Si", 0.1663, 0.1663, 0.0575], ["Si", 0.3335, 0.5006, 0.0576], ["Si", 0.5002, 0.8341, 0.0568], ["Si", 0.4997, 0.3328, 0.0576], ["Si", 0.6668, 0.6668, 0.0577], ["Si", 0.8333, 0.0004, 0.0568], ["Si", 0.6669, 0.1662, 0.0568], ["Si", 0.8335, 0.4998, 0.0576], ["Si", 0.0007, 0.8338, 0.0572], ["Si", 0.0004, 0.3332, 0.0575], ["C", 0.1667, 0.5, 0.0717], ["C", 0.3333, 0.8333, 0.0717], ["C", 0.1667, 1.0, 0.0717], ["C", 0.3333, 0.3333, 0.0717], ["C", 0.5, 0.6667, 0.0717], ["C", 0.5, 0.1667, 0.0717], ["C", 0.6667, 0.5, 0.0717], ["C", 0.8333, 0.8333, 0.0717], ["C", 0.6667, 1.0, 0.0717], ["C", 0.8333, 0.3333, 0.0717], ["C", 0.0, 0.6667, 0.0717], ["C", 0.0, 0.1667, 0.0717], ["Si", 0.1667, 0.5, 0.1149], ["Si", 0.3333, 0.8333, 0.1149], ["Si", 0.1667, 1.0, 0.1149], ["Si", 0.3333, 0.3333, 0.1149], ["Si", 0.5, 0.6667, 0.1149], ["Si", 0.5, 0.1667, 0.1149], ["Si", 0.6667, 0.5, 0.1149], ["Si", 0.8333, 0.8333, 0.1149], ["Si", 0.6667, 1.0, 0.1149], ["Si", 0.8333, 0.3333, 0.1149], ["Si", 0.0, 0.6667, 0.1149], ["Si", 0.0, 0.1667, 0.1149], ["C", 0.1667, 0.6667, 0.1293], ["C", 0.3333, 0.0, 0.1293], ["C", 0.1667, 0.1667, 0.1293], ["C", 0.3333, 0.5, 0.1293], ["C", 0.5, 0.8333, 0.1293], ["C", 0.5, 0.3333, 0.1293], ["C", 0.6667, 0.6667, 0.1293], ["C", 0.8333, 0.0, 0.1293], ["C", 0.6667, 0.1667, 0.1293], ["C", 0.8333, 0.5, 0.1293], ["C", 0.0, 0.8333, 0.1293], ["C", 0.0, 0.3333, 0.1293], ["Si", 0.1667, 0.6667, 0.1724], ["Si", 0.3333, 0.0, 0.1724], ["Si", 0.1667, 0.1667, 0.1724], ["Si", 0.3333, 0.5, 0.1724], ["Si", 0.5, 0.8333, 0.1724], ["Si", 0.5, 0.3333, 0.1724], ["Si", 0.6667, 0.6667, 0.1724], ["Si", 0.8333, 0.0, 0.1724], ["Si", 0.6667, 0.1667, 0.1724], ["Si", 0.8333, 0.5, 0.1724], ["Si", 0.0, 0.8333, 0.1724], ["Si", 0.0, 0.3333, 0.1724], ["C", 1.0, 0.5, 0.1866], ["C", 0.1667, 0.8333, 0.1866], ["C", 0.0, 0.0, 0.1866], ["C", 0.1667, 0.3333, 0.1866], ["C", 0.3333, 0.6667, 0.1866], ["C", 0.3333, 0.1667, 0.1866], ["C", 0.5, 0.5, 0.1866], ["C", 0.6667, 0.8333, 0.1866], ["C", 0.5, 1.0, 0.1866], ["C", 0.6667, 0.3333, 0.1866], ["C", 0.8333, 0.6667, 0.1866], ["C", 0.8333, 0.1667, 0.1866], ["Si", 1.0, 0.5, 0.2298], ["Si", 0.1667, 0.8333, 0.2298], ["Si", 0.0, 0.0, 0.2298], ["Si", 0.1667, 0.3333, 0.2298], ["Si", 0.3333, 0.6667, 0.2298], ["Si", 0.3333, 0.1667, 0.2298], ["Si", 0.5, 0.5, 0.2298], ["Si", 0.6667, 0.8333, 0.2298], ["Si", 0.5, 1.0, 0.2298], ["Si", 0.6667, 0.3333, 0.2298], ["Si", 0.8333, 0.6667, 0.2298], ["Si", 0.8333, 0.1667, 0.2298], ["C", 0.1667, 0.6667, 0.2442], ["C", 0.3333, 0.0, 0.2442], ["C", 0.1667, 0.1667, 0.2442], ["C", 0.3333, 0.5, 0.2442], ["C", 0.5, 0.8333, 0.2442], ["C", 0.5, 0.3333, 0.2442], ["C", 0.6667, 0.6667, 0.2442], ["C", 0.8333, 0.0, 0.2442], ["C", 0.6667, 0.1667, 0.2442], ["C", 0.8333, 0.5, 0.2442], ["C", 0.0, 0.8333, 0.2442], ["C", 0.0, 0.3333, 0.2442], ["H", 0.1667, 0.6667, 0.2686], ["H", 0.3333, 0.0, 0.2686], ["H", 0.1667, 0.1667, 0.2686], ["H", 0.3333, 0.5, 0.2686], ["H", 0.5, 0.8333, 0.2686], ["H", 0.5, 0.3333, 0.2686], ["H", 0.6667, 0.6667, 0.2686], ["H", 0.8333, 0.0, 0.2686], ["H", 0.6667, 0.1667, 0.2686], ["H", 0.8333, 0.5, 0.2686], ["H", 0.0, 0.8333, 0.2686], ["H", 0.0, 0.3333, 0.2686], ["O", 0.4794, 0.9663, 0.7215], ["O", 0.3364, 0.6728, 0.9619], ["O", 0.6594, 0.8232, 0.6623], ["Hf", 0.6606, 0.689, 0.6937], ["O", 0.007, 0.8161, 0.8999], ["O", 0.5769, 0.2301, 0.7209], ["O", 0.1584, 0.3884, 0.732], ["O", 0.32, 0.1679, 0.9615], ["O", 0.5051, 0.6578, 0.723], ["O", 0.7359, 0.7397, 0.8424], ["Sr", 0.8328, 0.9692, 0.7609], ["Hf", 0.8653, 0.5224, 0.6906], ["O", 0.9754, 0.6875, 0.7186], ["N", 0.211, 0.9415, 0.7218], ["Hf", 0.7617, 0.4074, 0.8801], ["O", 0.3867, 0.2616, 0.9061], ["Hf", 0.1034, 0.7553, 0.7572], ["Hf", 0.3269, 0.5908, 0.7448], ["O", 0.3543, 0.1839, 0.6623], ["O", 0.3562, 0.2553, 0.7254], ["O", 0.8701, 0.3552, 0.7112], ["O", 0.1281, 0.3859, 0.8331], ["Hf", 0.4699, 0.3744, 0.8174], ["O", 0.1826, 0.3432, 0.9626], ["Hf", 0.6624, 0.1283, 0.6963], ["Hf", 0.1089, 0.7493, 0.8636], ["N", 0.9211, 0.428, 0.9075], ["O", 0.7152, 0.9566, 0.8649], ["O", 0.2262, 0.6891, 0.7275], ["Hf", 0.1336, 0.9817, 0.93], ["N", 0.0158, 0.5108, 0.963], ["O", 0.3553, 0.7059, 0.7829], ["Hf", 0.8424, 0.6732, 0.8149], ["O", 0.5727, 0.3393, 0.8508], ["O", 0.0562, 0.0797, 0.8958], ["Hf", 0.2135, 0.2522, 0.7549], ["O", 0.6653, 0.5035, 0.7961], ["O", 0.4747, 0.8166, 0.9021], ["Hf", 0.1795, 0.0167, 0.8088], ["O", 0.3762, 0.2138, 0.7821], ["Hf", 0.9678, 0.6208, 0.9311], ["O", 0.5525, 0.0858, 0.8375], ["Hf", 0.9963, 0.2484, 0.6999], ["O", 0.8586, 0.2687, 0.7962], ["Sr", 0.7018, 0.0114, 0.9225], ["O", 0.8345, 0.2951, 0.8535], ["Hf", 0.9739, 0.4478, 0.823], ["O", 0.6345, 0.9738, 0.7954], ["O", 0.0587, 0.1124, 0.721], ["Sr", 0.7589, 0.3752, 0.761], ["O", 0.1764, 0.3713, 0.9026], ["O", 0.958, 0.0998, 0.842], ["Hf", 0.3334, 0.8149, 0.9323], ["O", 0.6047, 0.2002, 0.8981], ["O", 0.8301, 0.1739, 0.6632], ["Hf", 0.5594, 0.7316, 0.8726], ["O", 0.2862, 0.9312, 0.8448], ["O", 0.1613, 0.848, 0.6636], ["O", 0.499, 0.0017, 0.6635], ["O", 0.6768, 0.5104, 0.7099], ["Hf", 0.0287, 0.9127, 0.6986], ["Hf", 0.3428, 0.3931, 0.9286], ["Hf", 0.3859, 0.0759, 0.7447], ["O", 0.1706, 0.6421, 0.8329], ["O", 0.161, 0.6912, 0.9031], ["O", 0.0096, 0.0025, 0.9615], ["O", 0.832, 0.674, 0.6628], ["O", 0.0848, 0.1071, 0.7846], ["O", 0.3221, 0.9996, 0.9078], ["Hf", 0.4311, 0.9036, 0.8112], ["O", 0.8312, 0.8313, 0.7166], ["Hf", 0.8945, 0.9157, 0.8693], ["O", 0.1361, 0.3217, 0.6645], ["Hf", 0.4971, 0.178, 0.9373], ["N", 0.286, 0.9291, 0.7817], ["O", 0.6711, 0.8188, 0.962], ["Hf", 0.4966, 0.3321, 0.6912], ["N", 0.9026, 0.5754, 0.8474], ["O", 0.5109, 0.5016, 0.6638], ["O", 0.8573, 0.1873, 0.961], ["O", 0.0035, 0.0043, 0.6619], ["Hf", 0.423, 0.1309, 0.8675], ["Hf", 0.6747, 0.6578, 0.9356], ["O", 0.4383, 0.5172, 0.8427], ["O", 0.3269, 0.4468, 0.7815], ["Hf", 0.1433, 0.2441, 0.863], ["Hf", 0.7576, 0.1083, 0.8302], ["O", 0.6708, 0.3333, 0.6638], ["O", 0.0014, 0.5185, 0.6608], ["N", 0.1523, 0.8278, 0.9573], ["O", 0.4934, 0.5709, 0.907], ["O", 0.835, 0.6626, 0.9635], ["O", 0.502, 0.4992, 0.9631], ["O", 0.9809, 0.5703, 0.7839], ["O", 0.7957, 0.0918, 0.7196], ["N", 0.2827, 0.1896, 0.8417], ["Hf", 0.3095, 0.569, 0.8192], ["Hf", 0.3126, 0.8381, 0.6924], ["O", 0.7443, 0.8114, 0.9035], ["O", 0.9764, 0.8183, 0.7814], ["O", 0.7551, 0.5511, 0.9105], ["O", 0.0223, 0.8709, 0.8395], ["O", 0.3288, 0.6981, 0.6639], ["Hf", 0.013, 0.3585, 0.9367], ["O", 0.6509, 0.329, 0.9629], ["O", 0.4458, 0.7622, 0.8398], ["N", 0.4939, 0.003, 0.9578]]}, "structure_after_r2scan": {"lattice_angstrom": [[9.228, 5.328, 0.0], [-9.228, 5.328, 0.0], [0.0, 0.0, 43.824]], "sites_fractional": [["Si", 0.0011, 0.5029, 0.6241], ["Si", 0.1632, 0.8344, 0.6253], ["Si", 0.9994, 0.0014, 0.6252], ["Si", 0.1608, 0.331, 0.6274], ["Si", 0.3313, 0.6704, 0.6267], ["Si", 0.3337, 0.1678, 0.6253], ["Si", 0.4992, 0.4997, 0.6257], ["Si", 0.6645, 0.8325, 0.6256], ["Si", 0.4981, 0.9987, 0.6252], ["Si", 0.6662, 0.3324, 0.6249], ["Si", 0.8324, 0.669, 0.6249], ["Si", 0.8327, 0.1673, 0.6252], ["C", 0.1666, 0.6696, 0.6107], ["C", 0.3319, 0.9999, 0.6114], ["C", 0.1667, 0.1682, 0.6116], ["C", 0.3308, 0.5003, 0.6135], ["C", 0.499, 0.8336, 0.6112], ["C", 0.5005, 0.3344, 0.611], ["C", 0.665, 0.6663, 0.6111], ["C", 0.832, 0.0004, 0.6114], ["C", 0.6651, 0.1658, 0.6114], ["C", 0.8316, 0.5008, 0.6111], ["C", 0.9983, 0.8342, 0.6109], ["C", 0.9985, 0.3339, 0.611], ["Si", 0.167, 0.6675, 0.5679], ["Si", 0.3329, 0.9996, 0.5681], ["Si", 0.1667, 0.1671, 0.5683], ["Si", 0.3325, 0.4999, 0.5689], ["Si", 0.4997, 0.8332, 0.5681], ["Si", 0.5002, 0.3337, 0.5679], ["Si", 0.6662, 0.6664, 0.568], ["Si", 0.833, 1.0, 0.5682], ["Si", 0.6663, 0.1663, 0.568], ["Si", 0.8326, 0.5, 0.5679], ["Si", 0.9997, 0.8333, 0.5678], ["Si", 0.9999, 0.3331, 0.568], ["C", 0.1667, 0.5, 0.5536], ["C", 0.3333, 0.8333, 0.5536], ["C", 0.1667, 1.0, 0.5536], ["C", 0.3333, 0.3333, 0.5536], ["C", 0.5, 0.6667, 0.5536], ["C", 0.5, 0.1667, 0.5536], ["C", 0.6667, 0.5, 0.5536], ["C", 0.8333, 0.8333, 0.5536], ["C", 0.6667, 1.0, 0.5536], ["C", 0.8333, 0.3333, 0.5536], ["C", 0.0, 0.6667, 0.5536], ["C", 0.0, 0.1667, 0.5536], ["Si", 0.1667, 0.5, 0.5104], ["Si", 0.3333, 0.8333, 0.5104], ["Si", 0.1667, 1.0, 0.5104], ["Si", 0.3333, 0.3333, 0.5104], ["Si", 0.5, 0.6667, 0.5104], ["Si", 0.5, 0.1667, 0.5104], ["Si", 0.6667, 0.5, 0.5104], ["Si", 0.8333, 0.8333, 0.5104], ["Si", 0.6667, 1.0, 0.5104], ["Si", 0.8333, 0.3333, 0.5104], ["Si", 0.0, 0.6667, 0.5104], ["Si", 0.0, 0.1667, 0.5104], ["C", 0.1667, 0.6667, 0.496], ["C", 0.3333, 0.0, 0.496], ["C", 0.1667, 0.1667, 0.496], ["C", 0.3333, 0.5, 0.496], ["C", 0.5, 0.8333, 0.496], ["C", 0.5, 0.3333, 0.496], ["C", 0.6667, 0.6667, 0.496], ["C", 0.8333, 0.0, 0.496], ["C", 0.6667, 0.1667, 0.496], ["C", 0.8333, 0.5, 0.496], ["C", 0.0, 0.8333, 0.496], ["C", 0.0, 0.3333, 0.496], ["Si", 0.1667, 0.6667, 0.453], ["Si", 0.3333, 0.0, 0.453], ["Si", 0.1667, 0.1667, 0.453], ["Si", 0.3333, 0.5, 0.453], ["Si", 0.5, 0.8333, 0.453], ["Si", 0.5, 0.3333, 0.453], ["Si", 0.6667, 0.6667, 0.453], ["Si", 0.8333, 0.0, 0.453], ["Si", 0.6667, 0.1667, 0.453], ["Si", 0.8333, 0.5, 0.453], ["Si", 0.0, 0.8333, 0.453], ["Si", 0.0, 0.3333, 0.453], ["C", 1.0, 0.5, 0.4387], ["C", 0.1667, 0.8333, 0.4387], ["C", 0.0, 0.0, 0.4387], ["C", 0.1667, 0.3333, 0.4387], ["C", 0.3333, 0.6667, 0.4387], ["C", 0.3333, 0.1667, 0.4387], ["C", 0.5, 0.5, 0.4387], ["C", 0.6667, 0.8333, 0.4387], ["C", 0.5, 1.0, 0.4387], ["C", 0.6667, 0.3333, 0.4387], ["C", 0.8333, 0.6667, 0.4387], ["C", 0.8333, 0.1667, 0.4387], ["Si", 1.0, 0.5, 0.3955], ["Si", 0.1667, 0.8333, 0.3955], ["Si", 0.0, 0.0, 0.3955], ["Si", 0.1667, 0.3333, 0.3955], ["Si", 0.3333, 0.6667, 0.3955], ["Si", 0.3333, 0.1667, 0.3955], ["Si", 0.5, 0.5, 0.3955], ["Si", 0.6667, 0.8333, 0.3955], ["Si", 0.5, 1.0, 0.3955], ["Si", 0.6667, 0.3333, 0.3955], ["Si", 0.8333, 0.6667, 0.3955], ["Si", 0.8333, 0.1667, 0.3955], ["C", 0.1667, 0.6667, 0.3811], ["C", 0.3333, 0.0, 0.3811], ["C", 0.1667, 0.1667, 0.3811], ["C", 0.3333, 0.5, 0.3811], ["C", 0.5, 0.8333, 0.3811], ["C", 0.5, 0.3333, 0.3811], ["C", 0.6667, 0.6667, 0.3811], ["C", 0.8333, 0.0, 0.3811], ["C", 0.6667, 0.1667, 0.3811], ["C", 0.8333, 0.5, 0.3811], ["C", 0.0, 0.8333, 0.3811], ["C", 0.0, 0.3333, 0.3811], ["H", 0.1667, 0.6667, 0.3567], ["H", 0.3333, 0.0, 0.3567], ["H", 0.1667, 0.1667, 0.3567], ["H", 0.3333, 0.5, 0.3567], ["H", 0.5, 0.8333, 0.3567], ["H", 0.5, 0.3333, 0.3567], ["H", 0.6667, 0.6667, 0.3567], ["H", 0.8333, 0.0, 0.3567], ["H", 0.6667, 0.1667, 0.3567], ["H", 0.8333, 0.5, 0.3567], ["H", 0.0, 0.8333, 0.3567], ["H", 0.0, 0.3333, 0.3567], ["Si", 0.0049, 0.5011, 0.0011], ["Si", 0.1633, 0.8292, 0.9973], ["Si", 0.0001, 0.9978, 0.999], ["Si", 0.1701, 0.3337, 0.0009], ["Si", 0.3338, 0.6663, 0.9997], ["Si", 0.3294, 0.1634, 0.0004], ["Si", 0.4996, 0.4968, 0.0015], ["Si", 0.667, 0.829, 0.9993], ["Si", 0.5001, 0.9977, 0.9977], ["Si", 0.6665, 0.3314, 0.0003], ["Si", 0.8355, 0.6644, 0.0014], ["Si", 0.8372, 0.1681, 0.9991], ["C", 0.1694, 0.6687, 0.0146], ["C", 0.3322, 0.9975, 0.0129], ["C", 0.1654, 0.165, 0.0143], ["C", 0.3349, 0.5004, 0.0145], ["C", 0.5019, 0.8328, 0.0134], ["C", 0.4981, 0.3299, 0.0145], ["C", 0.6673, 0.6637, 0.0145], ["C", 0.8335, 0.9988, 0.0129], ["C", 0.6681, 0.1647, 0.0132], ["C", 0.8339, 0.4975, 0.0146], ["C", 0.0004, 0.8325, 0.014], ["C", 0.0027, 0.3322, 0.0146], ["Si", 0.1674, 0.6678, 0.0573], ["Si", 0.3328, 0.9989, 0.0566], ["Si", 0.1662, 0.166, 0.0574], ["Si", 0.3334, 0.5003, 0.0576], ["Si", 0.5003, 0.8336, 0.0568], ["Si", 0.4994, 0.3323, 0.0576], ["Si", 0.6667, 0.6662, 0.0576], ["Si", 0.8332, 0.9998, 0.0568], ["Si", 0.6668, 0.1658, 0.0568], ["Si", 0.8333, 0.4993, 0.0576], ["Si", 0.0006, 0.8333, 0.0571], ["Si", 0.0003, 0.3329, 0.0575], ["C", 0.1667, 0.5, 0.0717], ["C", 0.3333, 0.8333, 0.0717], ["C", 0.1667, 1.0, 0.0717], ["C", 0.3333, 0.3333, 0.0717], ["C", 0.5, 0.6667, 0.0717], ["C", 0.5, 0.1667, 0.0717], ["C", 0.6667, 0.5, 0.0717], ["C", 0.8333, 0.8333, 0.0717], ["C", 0.6667, 1.0, 0.0717], ["C", 0.8333, 0.3333, 0.0717], ["C", 0.0, 0.6667, 0.0717], ["C", 0.0, 0.1667, 0.0717], ["Si", 0.1667, 0.5, 0.1149], ["Si", 0.3333, 0.8333, 0.1149], ["Si", 0.1667, 1.0, 0.1149], ["Si", 0.3333, 0.3333, 0.1149], ["Si", 0.5, 0.6667, 0.1149], ["Si", 0.5, 0.1667, 0.1149], ["Si", 0.6667, 0.5, 0.1149], ["Si", 0.8333, 0.8333, 0.1149], ["Si", 0.6667, 1.0, 0.1149], ["Si", 0.8333, 0.3333, 0.1149], ["Si", 0.0, 0.6667, 0.1149], ["Si", 0.0, 0.1667, 0.1149], ["C", 0.1667, 0.6667, 0.1293], ["C", 0.3333, 0.0, 0.1293], ["C", 0.1667, 0.1667, 0.1293], ["C", 0.3333, 0.5, 0.1293], ["C", 0.5, 0.8333, 0.1293], ["C", 0.5, 0.3333, 0.1293], ["C", 0.6667, 0.6667, 0.1293], ["C", 0.8333, 0.0, 0.1293], ["C", 0.6667, 0.1667, 0.1293], ["C", 0.8333, 0.5, 0.1293], ["C", 0.0, 0.8333, 0.1293], ["C", 0.0, 0.3333, 0.1293], ["Si", 0.1667, 0.6667, 0.1724], ["Si", 0.3333, 0.0, 0.1724], ["Si", 0.1667, 0.1667, 0.1724], ["Si", 0.3333, 0.5, 0.1724], ["Si", 0.5, 0.8333, 0.1724], ["Si", 0.5, 0.3333, 0.1724], ["Si", 0.6667, 0.6667, 0.1724], ["Si", 0.8333, 0.0, 0.1724], ["Si", 0.6667, 0.1667, 0.1724], ["Si", 0.8333, 0.5, 0.1724], ["Si", 0.0, 0.8333, 0.1724], ["Si", 0.0, 0.3333, 0.1724], ["C", 1.0, 0.5, 0.1866], ["C", 0.1667, 0.8333, 0.1866], ["C", 0.0, 0.0, 0.1866], ["C", 0.1667, 0.3333, 0.1866], ["C", 0.3333, 0.6667, 0.1866], ["C", 0.3333, 0.1667, 0.1866], ["C", 0.5, 0.5, 0.1866], ["C", 0.6667, 0.8333, 0.1866], ["C", 0.5, 1.0, 0.1866], ["C", 0.6667, 0.3333, 0.1866], ["C", 0.8333, 0.6667, 0.1866], ["C", 0.8333, 0.1667, 0.1866], ["Si", 1.0, 0.5, 0.2298], ["Si", 0.1667, 0.8333, 0.2298], ["Si", 0.0, 0.0, 0.2298], ["Si", 0.1667, 0.3333, 0.2298], ["Si", 0.3333, 0.6667, 0.2298], ["Si", 0.3333, 0.1667, 0.2298], ["Si", 0.5, 0.5, 0.2298], ["Si", 0.6667, 0.8333, 0.2298], ["Si", 0.5, 1.0, 0.2298], ["Si", 0.6667, 0.3333, 0.2298], ["Si", 0.8333, 0.6667, 0.2298], ["Si", 0.8333, 0.1667, 0.2298], ["C", 0.1667, 0.6667, 0.2442], ["C", 0.3333, 0.0, 0.2442], ["C", 0.1667, 0.1667, 0.2442], ["C", 0.3333, 0.5, 0.2442], ["C", 0.5, 0.8333, 0.2442], ["C", 0.5, 0.3333, 0.2442], ["C", 0.6667, 0.6667, 0.2442], ["C", 0.8333, 0.0, 0.2442], ["C", 0.6667, 0.1667, 0.2442], ["C", 0.8333, 0.5, 0.2442], ["C", 0.0, 0.8333, 0.2442], ["C", 0.0, 0.3333, 0.2442], ["H", 0.1667, 0.6667, 0.2686], ["H", 0.3333, 0.0, 0.2686], ["H", 0.1667, 0.1667, 0.2686], ["H", 0.3333, 0.5, 0.2686], ["H", 0.5, 0.8333, 0.2686], ["H", 0.5, 0.3333, 0.2686], ["H", 0.6667, 0.6667, 0.2686], ["H", 0.8333, 0.0, 0.2686], ["H", 0.6667, 0.1667, 0.2686], ["H", 0.8333, 0.5, 0.2686], ["H", 0.0, 0.8333, 0.2686], ["H", 0.0, 0.3333, 0.2686], ["O", 0.4781, 0.9571, 0.7213], ["O", 0.3348, 0.6693, 0.9624], ["O", 0.658, 0.8186, 0.6626], ["Hf", 0.6576, 0.6814, 0.6937], ["O", 0.0053, 0.8072, 0.9001], ["O", 0.5752, 0.2214, 0.7205], ["O", 0.1536, 0.3764, 0.7321], ["O", 0.3209, 0.1649, 0.9616], ["O", 0.501, 0.646, 0.7231], ["O", 0.7319, 0.7263, 0.8429], ["Sr", 0.8294, 0.9582, 0.7606], ["Hf", 0.8614, 0.5128, 0.6902], ["O", 0.9747, 0.6771, 0.7182], ["N", 0.2077, 0.9316, 0.7221], ["Hf", 0.7577, 0.3957, 0.8801], ["O", 0.3829, 0.2519, 0.9058], ["Hf", 0.1009, 0.7422, 0.757], ["Hf", 0.3225, 0.5782, 0.7448], ["O", 0.3515, 0.1792, 0.6624], ["O", 0.3555, 0.245, 0.7259], ["O", 0.8659, 0.3443, 0.7104], ["O", 0.1248, 0.3724, 0.8332], ["Hf", 0.465, 0.3595, 0.817], ["O", 0.1811, 0.3408, 0.9628], ["Hf", 0.6626, 0.1207, 0.6961], ["Hf", 0.1065, 0.7359, 0.8633], ["N", 0.9198, 0.4213, 0.9074], ["O", 0.7126, 0.944, 0.8651], ["O", 0.2275, 0.6806, 0.7273], ["Hf", 0.1322, 0.9741, 0.9302], ["N", 0.0138, 0.5046, 0.9628], ["O", 0.353, 0.6925, 0.7831], ["Hf", 0.837, 0.6607, 0.8153], ["O", 0.5693, 0.3234, 0.85], ["O", 0.0507, 0.0694, 0.8961], ["Hf", 0.2097, 0.2396, 0.7545], ["O", 0.6626, 0.4894, 0.7965], ["O", 0.4734, 0.8069, 0.9025], ["Hf", 0.1759, 0.0033, 0.8085], ["O", 0.3701, 0.1975, 0.7826], ["Hf", 0.9634, 0.6124, 0.9307], ["O", 0.549, 0.0696, 0.8382], ["Hf", 0.9953, 0.2367, 0.6992], ["O", 0.853, 0.2537, 0.7965], ["Sr", 0.7018, 0.0013, 0.9229], ["O", 0.8324, 0.2829, 0.8537], ["Hf", 0.9708, 0.4339, 0.8228], ["O", 0.631, 0.9589, 0.7959], ["O", 0.0566, 0.1018, 0.7208], ["Sr", 0.7589, 0.3638, 0.7604], ["O", 0.1743, 0.3607, 0.9026], ["O", 0.9556, 0.0862, 0.8421], ["Hf", 0.3319, 0.8082, 0.9324], ["O", 0.6027, 0.1906, 0.8983], ["O", 0.8285, 0.1674, 0.663], ["Hf", 0.5565, 0.7202, 0.8729], ["O", 0.2834, 0.9174, 0.8449], ["O", 0.1596, 0.8417, 0.6635], ["O", 0.4965, 0.9966, 0.6634], ["O", 0.6743, 0.5032, 0.7097], ["Hf", 0.0255, 0.8996, 0.6976], ["Hf", 0.3395, 0.3829, 0.9287], ["Hf", 0.3842, 0.0642, 0.7446], ["O", 0.1675, 0.6281, 0.8332], ["O", 0.1594, 0.684, 0.9033], ["O", 0.0111, 0.9985, 0.9616], ["O", 0.834, 0.6723, 0.6632], ["O", 0.0817, 0.0921, 0.7839], ["O", 0.3217, 0.9918, 0.9084], ["Hf", 0.4271, 0.888, 0.8113], ["O", 0.8296, 0.8208, 0.7167], ["Hf", 0.8928, 0.9031, 0.8696], ["O", 0.1367, 0.3174, 0.6644], ["Hf", 0.4966, 0.1719, 0.9375], ["N", 0.283, 0.9151, 0.7817], ["O", 0.6703, 0.8122, 0.9621], ["Hf", 0.4945, 0.3244, 0.6912], ["N", 0.8993, 0.5625, 0.847], ["O", 0.5106, 0.4962, 0.6638], ["O", 0.8551, 0.181, 0.9612], ["O", 0.0005, 0.0005, 0.6623], ["Hf", 0.4198, 0.1173, 0.8675], ["Hf", 0.6714, 0.6486, 0.936], ["O", 0.4345, 0.5015, 0.8427], ["O", 0.3231, 0.4325, 0.7815], ["Hf", 0.141, 0.2315, 0.8631], ["Hf", 0.7532, 0.0951, 0.8308], ["O", 0.6689, 0.3287, 0.6636], ["O", 0.0006, 0.5141, 0.6608], ["N", 0.1516, 0.8225, 0.9574], ["O", 0.491, 0.5599, 0.907], ["O", 0.8339, 0.6577, 0.9634], ["O", 0.4989, 0.4929, 0.9633], ["O", 0.9852, 0.5542, 0.7828], ["O", 0.7935, 0.0826, 0.7197], ["N", 0.2786, 0.1742, 0.842], ["Hf", 0.3069, 0.5541, 0.8192], ["Hf", 0.3118, 0.83, 0.692], ["O", 0.7422, 0.8005, 0.9038], ["O", 0.9738, 0.8025, 0.7818], ["O", 0.7522, 0.5409, 0.9104], ["O", 0.019, 0.8565, 0.8398], ["O", 0.3276, 0.6914, 0.6636], ["Hf", 0.0107, 0.3515, 0.9369], ["O", 0.6489, 0.323, 0.9631], ["O", 0.4408, 0.7467, 0.8402], ["N", 0.4929, 0.9972, 0.958]]}, "definitions": "The barrier for holes is the channel's valence edge less the insulator's, and that for electrons is the insulator's conduction edge less the channel's. By our own rule, the glass's valence edge passes over one filled level for every 20 anions, which in oxides usually puts it 0.2 to 0.7 eV under the highest, and with nitrogen can put it further. Its conduction edge passes over up to as many empty levels that are spread over fewer than ten atoms.", "run_times": ["r²SCAN and HSE06 on the channel's crystal (8 atoms): 8 s on 16 vCPUs (Intel Xeon).", "melt, quench and vibrations of the glass with PET-MAD, 6 runs (101 atoms): 3,575 to 3,692 s each on 4 vCPUs (AMD EPYC).", "r²SCAN relaxation of the glass in the DFT code, 6 runs (101 atoms): 196 to 659 s each on 16 vCPUs (AMD EPYC, Intel Xeon).", "levels of the glass in the DFT code, once with HSE06 and twice with dielectric-dependent PBE0, 6 runs (101 atoms): 480 to 1,556 s each on 16 vCPUs (AMD EPYC, Intel Xeon).", "melt and quench of the insulator on the channel with PET-MAD, 10 runs (275 atoms): 1,076 to 1,880 s each on 16 vCPUs (AMD EPYC).", "r²SCAN relaxation of the stack in the DFT code, 10 runs (371 atoms): 205 to 982 s each on 16 vCPUs (AMD EPYC, Intel Xeon)."]}